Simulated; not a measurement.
{"material": "amorphous ZrSiO₄", "defect": "interstitial O", "method": "These results are calculated by density functional theory, in the hybrid HSE06 unless a key names another functional. The film is modelled by 6 periodic cells, with no surface, which were chosen from 8 for a low energy, a wide gap and few dangling bonds. First the learned potential PET-MAD-S 1.6 quenched them from the melt at about 70 K/ps, with springs to keep hot anions from pairing. r²SCAN then aged each by keeping whichever of over 100 local disturbances lowered it, and r²SCAN+rVV10 relaxed it to zero stress. Plain r²SCAN then relaxed its atoms once more. Each site is a random hollow of a cell. The film only relaxes about the defect, and isn't melted or annealed with it. The search can move the defect by a bond or more, and to another place at each charge. Our plane-wave PAW DFT code relaxed each charge at fixed volume and spin, first in r²SCAN (500 eV) from distorted starts and from the neighbouring charges' structures, and then in HSE06 (450 eV) from the best of those, at Γ. Spin–orbit coupling and zero-point motion are left out. Charged cells have Kumagai and Oba's correction, and vertical levels that of Gake et al., both in our own code, with the film's dielectric constants from perturbation theory in r²SCAN, at Γ in one to three of its cells.", "known_error": "In our tests, mostly on vacancies, H and main-group guests in oxides and nitrides, a site's thermodynamic level in HSE06 moved by 0.05 eV in VASP at the same structures (root mean square), by 0.2 in a cell four times as large, and by 0.2 with 60% more starts, which moved a mean of six sites by 0.1. Most hardly moved, and a few by 1 eV or more. Those starts moved HSE06's vertical levels by 0.4 eV, and formation energies in both HSE06 and r²SCAN by 0.2, apart from two sites in Si₃N₄. Where we compared them, HSE06's gaps of such cells lay from about 1.5 eV under measured ones (SiO₂ and AlN) to about 1 over (Nb₂O₅), so whether a level near an edge is in a real film's gap isn't settled.", "check_against_measurements": "In HSE06, eleven vertical levels in amorphous oxides were 0.9 eV from measured absorption, photoemission and detrapping energies (root mean square), which misses our bar of 0.6, though an absorption also has the attraction that these leave out. The error in a change was 1.2 eV, against 2.1 for predicting none. HSE06's thermodynamic levels in two silicate glasses failed against redox potentials in melts: under 80% of pairs were in order, and changes were worse than predicting none. A melt compensates each charge and these cells don't, and the errors follow the defect's charge, by about 1 eV for each unit.", "definitions": "A level is the Fermi level at which two relaxed charges are equal in energy, whatever barrier lies between them. A vertical level keeps the atoms of its first charge, and has no attraction between electron and hole. Each method's edges are its own highest filled and lowest empty levels of the same cell with nothing added. They can be tail states, and they and the film's own traps can lie on the miscoordinated atoms that a fast quench leaves. U is the level at which a charge gains an electron less that at which it loses one. It is given only at sites where every carrier is on or beside the defect, so its mean needn't be the difference of the mean levels. A carrier counts as spread if under about half of it lies in a sphere of 15 atoms' volume. So small a cell can't hold a shallow, hydrogen-like state. A state with no unpaired electron is spin-restricted. Each method has its own state of each charge, which is the lowest that it found, except that one with a spread carrier has to be 0.7 eV lower to count, and one with a carrier trapped elsewhere 0.5 eV. Charges that weren't tried can be lower, as the film itself can trap further carriers. A bond is any contact within 0.45 Å of the covalent radii's sum that no third atom bridges at over 80°. Formation energies have the Fermi level at the method's own valence edge, and exchange atoms with O₂ molecules. They leave out what the glass itself gained, where undoing the defect shows a gain. An atom's spin or share is that in its Voronoi cell.", "charges_tried": ["+1", "0", "−1", "−2"], "site": "5 of 6", "place_angstrom": [8.0, 8.18, 6.75], "the_host_cells_atoms_by_number_of_bonds_in_r2scan": {"O": {"2": 34, "3": 36, "4": 2}, "Si": {"4": 16, "5": 2}, "Zr": {"5": 5, "6": 8, "7": 3, "8": 2}}, "structure_before_relaxing_made_from_the_r2scan_host": {"lattice_angstrom": [[11.803, -0.205, 0.02], [-0.202, 11.29, 0.054], [0.018, 0.055, 11.088]], "positions_angstrom": {"O1": [4.84, 5.66, 4.87], "O2": [3.04, 10.7, 7.77], "O3": [6.92, 8.67, 2.44], "O4": [7.75, 3.06, 1.81], "O5": [8.9, 2.7, 4.24], "O6": [6.62, 10.91, 5.34], "O7": [11.42, 4.5, 10.16], "O8": [1.6, 6.0, 0.35], "O9": [10.36, 0.57, 4.8], "O10": [9.71, 6.46, 0.41], "O11": [6.8, 9.79, 11.01], "O12": [1.65, 3.48, 7.23], "O13": [2.8, 0.0, 2.19], "O14": [5.56, 0.78, 7.35], "O15": [2.53, 6.04, 6.78], "O16": [4.6, 2.65, 2.06], "O17": [0.1, 8.46, 0.09], "O18": [9.66, 9.51, 0.78], "O19": [3.45, 1.85, 8.62], "O20": [-0.08, 5.3, 6.83], "O21": [6.94, 4.26, 6.98], "O22": [9.38, 7.53, 2.69], "O23": [0.31, 4.27, 1.89], "O24": [11.56, 6.36, 2.24], "O25": [3.39, 4.48, 8.83], "O26": [10.3, 9.24, 7.21], "O27": [2.0, 6.81, 2.85], "O28": [7.68, 6.57, 7.93], "O29": [9.44, 4.84, 2.73], "O30": [5.14, 10.77, 2.9], "O31": [6.4, 9.01, 8.49], "O32": [1.45, 2.07, 1.13], "O33": [4.17, 3.37, 6.58], "O34": [1.29, 8.64, 7.42], "O35": [7.67, 7.07, 4.68], "O36": [1.55, 6.72, 8.95], "O37": [10.91, 10.2, 9.64], "O38": [3.96, 11.21, 5.28], "O39": [0.97, 7.35, 5.25], "O40": [2.26, 9.11, 3.93], "O41": [5.67, 1.91, 4.82], "O42": [4.54, 7.78, 3.48], "O43": [0.74, 11.01, 5.52], "O44": [7.66, 1.37, 10.82], "O45": [4.85, 11.05, 9.63], "O46": [0.52, 0.98, 3.12], "O47": [11.47, 2.11, 9.38], "O48": [3.8, 9.2, 0.56], "O49": [2.64, 4.49, 2.29], "O50": [7.05, 4.51, 3.92], "O51": [8.62, 11.03, 8.54], "O52": [10.36, 7.45, 4.99], "O53": [7.32, 6.33, 1.58], "O54": [0.27, 10.95, 0.82], "O55": [6.78, 4.69, 9.61], "O56": [3.39, 8.17, 6.28], "O57": [9.96, 2.01, 0.9], "O58": [9.12, 4.36, 8.5], "O59": [11.32, 9.68, 3.53], "O60": [10.05, 2.44, 6.69], "O61": [8.86, 8.61, 9.33], "O62": [8.16, 0.5, 2.21], "O63": [6.96, 7.34, 10.33], "O64": [5.2, 5.21, 2.16], "O65": [3.73, 7.69, 8.8], "O66": [4.67, 6.9, 11.0], "O67": [8.72, 9.48, 4.32], "O68": [11.48, 2.94, 4.62], "O69": [10.67, 6.86, 8.58], "O70": [4.23, 4.42, 11.19], "O71": [2.75, 2.14, 4.15], "O72": [1.81, 4.79, 4.79], "Si73": [9.73, 9.84, 8.59], "Si74": [7.65, 4.94, 8.26], "Si75": [3.2, 3.25, 7.83], "Si76": [4.25, 0.46, 8.34], "Si77": [2.5, 7.51, 7.68], "Si78": [9.95, 6.15, 1.97], "Si79": [5.6, 0.52, 5.74], "Si80": [1.34, 0.57, 1.73], "Si81": [8.29, 3.77, 3.19], "Si82": [4.1, 4.13, 1.69], "Si83": [11.12, 9.65, 0.08], "Si84": [11.67, -0.24, 4.31], "Si85": [10.16, 2.16, 5.12], "Si86": [7.5, 7.87, 8.85], "Si87": [8.97, 7.92, 4.28], "Si88": [8.39, 1.69, 1.14], "Si89": [1.3, 5.62, 1.9], "Si90": [1.41, 4.88, 6.36], "Zr91": [2.38, 10.02, 6.02], "Zr92": [6.99, 11.2, 9.65], "Zr93": [3.08, 6.81, 4.72], "Zr94": [0.36, 8.09, 3.58], "Zr95": [11.3, 7.53, 6.87], "Zr96": [6.24, 6.6, 3.38], "Zr97": [5.0, 8.76, 10.14], "Zr98": [8.11, 8.26, 0.83], "Zr99": [10.86, 3.55, 8.13], "Zr100": [7.22, 10.44, 3.47], "Zr101": [1.23, 3.14, 3.44], "Zr102": [3.76, 9.4, 2.48], "Zr103": [5.73, 3.96, 5.52], "Zr104": [11.62, 2.78, 11.2], "Zr105": [4.21, 1.22, 3.32], "Zr106": [3.13, 5.95, 10.06], "Zr107": [11.59, 6.54, 10.23], "Zr108": [6.14, 5.48, 0.19], "O109": [8.0, 8.18, 6.75]}}, "gap_in_hse06_ev": 5.63, "gap_in_r2scan_ev": 4.43, "levels": [{"charges": "+1/0", "above_valence_edge_in_hse06_ev": 1.07, "below_conduction_edge_in_hse06_ev": 4.56, "above_valence_edge_in_r2scan_ev": 0.26}, {"charges": "0/−1", "above_valence_edge_in_hse06_ev": 3.0, "below_conduction_edge_in_hse06_ev": 2.63, "above_valence_edge_in_r2scan_ev": 1.92}, {"charges": "−1/−2", "above_valence_edge_in_hse06_ev": 1.15, "below_conduction_edge_in_hse06_ev": 4.47, "above_valence_edge_in_r2scan_ev": 0.59}, {"charges": "0/−2", "above_valence_edge_in_hse06_ev": 2.08, "below_conduction_edge_in_hse06_ev": 3.55, "above_valence_edge_in_r2scan_ev": 1.25}], "vertical_levels": [{"from_charge": "+1", "to_charge": "0", "above_valence_edge_in_hse06_ev": 3.4, "below_conduction_edge_in_hse06_ev": 2.23}, {"from_charge": "−1", "to_charge": "−2", "above_valence_edge_in_hse06_ev": 3.63, "below_conduction_edge_in_hse06_ev": 2.0}], "u_by_charge_in_hse06_ev": {"0": 1.93, "−1": -1.85}, "gained_by_the_glass_itself_in_hse06_ev": 0.02, "states_in_hse06": [{"charge": "+1", "unpaired_electrons": 1, "carriers": "on or beside the defect", "lowest_of_the_charges_tried_at_fermi_levels": "below 1.07 eV", "formation_energy_in_hse06_ev": -0.15, "formation_energy_in_r2scan_ev": 0.48, "correction_included_in_hse06_ev": 0.24, "bonds_of_the_added_O": "O at 1.30, Si at 1.75 Å", "O_atoms_that_moved_over_1.2_angstrom_and_may_have_moved_the_defect": 1, "new_bonds_between_anions": ["O31–O109 at 1.30 Å"], "atoms_with_most_spin": [{"atom": "O31", "spin": 0.57, "from_the_added_atom_angstrom": 1.3, "bonds": "O at 1.30, Zr at 2.41 Å"}, {"atom": "O109", "spin": 0.38}], "other_minima": [{"uncorrected_energy_over_this_in_hse06_ev": 0.18, "unpaired_electrons": 1}], "unpaired_electrons_tried_in_either_method": [1, 3], "starts": {"HSE06": 2, "r²SCAN": 26}, "largest_force_ev_per_angstrom": 0.054, "relaxed_positions_of_atoms_that_moved_over_0.15_angstrom": {"O3": [6.96, 8.81, 2.3], "O11": [6.77, 9.76, 10.76], "O21": [6.95, 4.02, 7.08], "O28": [8.06, 6.16, 8.01], "O31": [5.94, 9.17, 8.05], "O47": [11.62, 2.07, 9.42], "O51": [8.47, 10.91, 8.55], "O55": [6.83, 4.55, 9.71], "O58": [9.14, 3.87, 8.66], "O60": [10.19, 2.35, 6.7], "O63": [6.86, 7.31, 10.12], "Si74": [7.74, 4.57, 8.38], "Si86": [7.75, 7.49, 8.79], "Zr92": [6.94, 11.39, 9.68], "Zr99": [10.98, 3.43, 8.16], "O109": [6.83, 8.34, 7.57]}}, {"charge": "0", "unpaired_electrons": 0, "carriers": "on or beside the defect", "lowest_of_the_charges_tried_at_fermi_levels": "above 1.07 eV and below 2.08 eV", "formation_energy_in_hse06_ev": 0.92, "formation_energy_in_r2scan_ev": 0.75, "bonds_of_the_added_O": "O at 1.42, Si at 1.68, Zr at 2.30 Å", "O_atoms_that_moved_over_1.2_angstrom_and_may_have_moved_the_defect": 1, "new_bonds_between_anions": ["O31–O109 at 1.42 Å"], "other_minima": [{"uncorrected_energy_over_this_in_hse06_ev": 0.13, "unpaired_electrons": 0}, {"uncorrected_energy_over_this_in_hse06_ev": 0.97, "unpaired_electrons": 0}], "unpaired_electrons_tried_in_either_method": [0, 2], "starts": {"HSE06": 3, "r²SCAN": 30}, "largest_force_ev_per_angstrom": 0.032, "relaxed_positions_of_atoms_that_moved_over_0.15_angstrom": {"O10": [9.84, 6.34, 0.47], "O11": [6.74, 9.57, 10.85], "O21": [6.95, 4.03, 7.03], "O28": [7.89, 6.25, 7.93], "O31": [5.99, 9.57, 8.32], "O45": [4.88, 11.3, 9.7], "O55": [6.78, 4.51, 9.65], "O58": [9.14, 4.03, 8.6], "O61": [8.73, 8.7, 9.01], "O63": [7.47, 7.02, 10.38], "O65": [3.58, 7.8, 8.82], "O66": [4.92, 6.95, 10.72], "Si73": [9.7, 9.93, 8.47], "Si74": [7.7, 4.65, 8.32], "Si86": [7.69, 7.52, 8.86], "Zr97": [4.84, 8.94, 10.0], "O109": [6.23, 8.17, 8.34]}}, {"charge": "−1", "unpaired_electrons": 1, "carriers": "on or beside the defect", "formation_energy_in_hse06_ev": 3.92, "formation_energy_in_r2scan_ev": 2.67, "correction_included_in_hse06_ev": 0.02, "bonds_of_the_added_O": "Si at 1.66, Si at 1.81 Å", "atoms_with_most_spin": [{"atom": "O26", "spin": 0.58, "from_the_added_atom_angstrom": 2.2, "bonds": "Si at 1.66, Zr at 2.22 Å"}, {"atom": "O109", "spin": 0.38}], "other_minima": [{"uncorrected_energy_over_this_in_hse06_ev": 0.08, "unpaired_electrons": 1}], "unpaired_electrons_tried_in_either_method": [1], "starts": {"HSE06": 2, "r²SCAN": 26}, "largest_force_ev_per_angstrom": 0.043, "relaxed_positions_of_atoms_that_moved_over_0.15_angstrom": {"O4": [7.68, 2.9, 1.96], "O10": [9.57, 6.48, 0.28], "O21": [6.82, 4.21, 7.06], "O22": [9.54, 7.36, 2.78], "O24": [11.46, 6.22, 1.9], "O26": [10.36, 9.32, 7.36], "O27": [1.68, 6.85, 2.91], "O28": [7.58, 6.44, 8.07], "O29": [9.42, 4.69, 2.57], "O35": [7.35, 7.21, 4.98], "O39": [0.76, 7.37, 5.18], "O40": [2.58, 9.09, 4.06], "O42": [4.51, 7.66, 3.26], "O49": [2.69, 4.62, 2.33], "O52": [10.07, 7.43, 5.36], "O55": [6.8, 4.56, 9.74], "O61": [8.85, 8.66, 9.49], "O62": [8.3, 0.38, 2.24], "O67": [8.64, 9.46, 4.57], "Si73": [9.68, 9.91, 8.75], "Si78": [9.79, 6.08, 1.84], "Si86": [7.6, 7.97, 8.61], "Si87": [8.57, 8.14, 5.45], "Zr93": [2.98, 6.96, 4.63], "Zr94": [-0.31, 7.84, 3.58], "Zr95": [11.37, 7.38, 6.95], "O109": [8.38, 8.5, 7.06]}}, {"charge": "−2", "unpaired_electrons": 0, "lowest_of_the_charges_tried_at_fermi_levels": "above 2.08 eV", "formation_energy_in_hse06_ev": 5.07, "formation_energy_in_r2scan_ev": 3.25, "correction_included_in_hse06_ev": 0.25, "bonds_of_the_added_O": "Si at 1.60, Si at 1.61 Å", "unpaired_electrons_tried_in_either_method": [0], "starts": {"HSE06": 2, "r²SCAN": 18}, "largest_force_ev_per_angstrom": 0.02, "relaxed_positions_of_atoms_that_moved_over_0.15_angstrom": {"O2": [3.2, 10.75, 7.71], "O4": [7.68, 2.94, 1.89], "O6": [6.67, 11.04, 5.24], "O10": [9.56, 6.42, 0.26], "O14": [5.64, 0.91, 7.28], "O17": [0.02, 8.42, -0.06], "O20": [-0.14, 5.15, 6.89], "O21": [6.81, 4.38, 7.05], "O22": [9.51, 7.38, 2.71], "O23": [0.4, 4.14, 1.89], "O24": [11.43, 6.19, 1.95], "O25": [3.53, 4.55, 8.73], "O26": [10.6, 9.61, 7.36], "O27": [1.62, 6.84, 2.94], "O28": [7.53, 6.59, 8.17], "O29": [9.44, 4.67, 2.62], "O32": [1.41, 1.9, 0.88], "O34": [1.43, 8.73, 7.46], "O35": [7.41, 7.1, 4.84], "O37": [10.84, 10.41, 9.82], "O39": [0.75, 7.54, 5.23], "O40": [2.62, 9.1, 4.07], "O42": [4.43, 7.61, 3.23], "O45": [4.97, 11.22, 9.62], "O49": [2.65, 4.63, 2.36], "O51": [8.63, 11.2, 8.55], "O52": [10.07, 7.5, 5.3], "O53": [7.43, 6.22, 1.68], "O54": [0.32, 10.72, 0.97], "O61": [8.86, 8.75, 9.23], "O63": [6.83, 7.39, 10.57], "Si73": [9.76, 10.05, 8.66], "Si76": [4.37, 0.54, 8.3], "Si78": [9.76, 6.05, 1.83], "Si79": [5.67, 0.65, 5.68], "Si86": [7.68, 8.19, 8.22], "Si87": [8.55, 8.14, 5.26], "Zr93": [2.93, 6.98, 4.64], "Zr94": [-0.33, 7.85, 3.58], "Zr95": [11.35, 7.83, 6.95], "Zr97": [5.15, 8.63, 10.2], "O109": [8.18, 8.61, 6.76]}}]}